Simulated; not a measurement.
{"formula": "CsRbCa2P2", "space_group": "P4mm", "property": "orbital make-up of the electronic states", "method": {"name": "r²SCAN+rVV10, with Löwdin's projections of the states", "program": "our DFT code", "known_error": "In our tests on 61 crystals, our DFT code and VASP agreed within 0.05 eV on a centre and 1 point on a share nine times in ten, but another choice of orbitals often changes a share by 10 to 60% of itself, and typically moves a centre by 0.1 eV, or by 0.3 for an early metal's d and 0.7 for a metal's p."}, "notes": ["Our DFT code projects the states on free atoms' orbitals, made orthogonal by Löwdin's method, and our own script averages over energy, so counts and shares are approximate.", "A shell's centre is the mean energy of the middle 80% of its filled states, over all its element's atoms, and its marks are the means around their 10% and 90% points. Its count includes its share of the bonds, so a formally empty shell has one too.", "Energies are from the valence-band top, and states are counted down to −17 eV. A shell may have gaps between its marks, so its centre is a mean and needn't be a level. Weight in a distant band can pull a mark far out, and the centre too.", "The shares of the highest filled and the lowest empty state are means over any states that are degenerate with them. Those within 0.3 eV can differ, since a flatter band nearby can outweigh that state.", "The empty d shell of Ca is projected on for the shares, and not for the counts.", "The empty d shell of Cs isn't projected on, so the other atoms' shares take in part of that weight.", "The d shell of Ca is wide enough to take in part of the neighbours' states, so its weight in the filled states can be too high.", "These states are calculated without spin–orbit coupling, which would split Cs 5p and Rb 4p.", "The remaining notes are on the crystal's structure and ground state.", "The gap in r²SCAN+rVV10 is typically 20 to 30% too narrow, by our tests."], "caution": "Some of these results are doubtful; see the notes after them.", "values": {"filled_shells": {"Cs 5p": {"electrons_per_atom": 6.0, "centre_eV": -9.17, "lower_mark_eV": -9.3, "upper_mark_eV": -8.7}, "Rb 4p": {"electrons_per_atom": 6.0, "centre_eV": -11.94, "lower_mark_eV": -12.0, "upper_mark_eV": -11.9}, "P 3p": {"electrons_per_atom": 4.9, "centre_eV": -0.62, "lower_mark_eV": -1.4, "upper_mark_eV": -0.3}}, "shares_within_0.3_eV_of_the_valence_band_top_percent": {"P 3p": 82, "Ca 3d": 13, "the rest": 6}, "shares_within_0.3_eV_of_the_conduction_band_bottom_percent": {"Ca 3d": 22, "P 3p": 3, "the rest": 75}, "shares_of_the_highest_filled_state_percent": {"P 3p": 93, "the rest": 6}, "shares_of_the_lowest_empty_state_percent": {"P 3p": 3, "Ca 3d": 1, "the rest": 96}}, "structure": {"cell": {"a": 5.036, "c": 7.876}, "sites": [["Cs", "1a", 0, 0, 0], ["Rb", "1b", 0.5, 0.5, 0.2498], ["Ca", "2c", 0.5, 0, 0.6233], ["P", "1a", 0, 0, 0.4459], ["P", "1b", 0.5, 0.5, 0.8022]], "relaxed_in": "r²SCAN+rVV10", "starting_structure": "a calculated one from the Open Quantum Materials Database"}, "ground_state": {"method": "r²SCAN+rVV10", "program": "our DFT code", "energy_above_hull_meV_per_atom": 4, "magnetic_order": "none"}, "notes_on_the_results": {"notes": ["The highest energy at which Cs 5p holds most of the states is −9.02 eV, and the next band begins 0.50 eV above that. The highest energy at which Rb 4p holds most of the states is −11.87 eV, and the next band begins 2.45 eV above that.", "The rest of the states lies in shells that aren't named, such as most elements' outer s, or in no orbital, as between the atoms. At the conduction-band bottom it is so large that the named shells are a poor description. Most metals' empty p shells aren't projected on, so their neighbours' counts and shares take in part of that weight."]}, "run_times": {"this_property": ["Our DFT code, r²SCAN+rVV10 single point with density of states, 2 runs (6 atoms, 100 k-points, 847-point k-mesh for the density of states): 12 to 14 s each on 16 vCPUs (Intel Xeon).", "Of these, the runs added for the analysis of the shells (methods run: r²SCAN+rVV10) used 3.7 vCPU-minutes.", "Of these, the runs added for the analysis of the band edges (methods run: r²SCAN+rVV10) used 3.2 vCPU-minutes.", "A calculation may also rest on runs that weren't added for it."]}}